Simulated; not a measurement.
{"formula": "VSi2", "space_group": "P6_422", "property": "relaxed structure and ground state", "method": {"name": "BLYP", "program": "dft", "in_general": "The crystal is relaxed with density functional theory in a plane-wave PAW code, using BLYP, a GGA functional, with spin. DFT starts from a learned potential's guess (PET-MAD or PET-OMat) where that lies near the starting structure, and from the starting structure too where the guess goes far. A few collinear magnetic orders are tried wherever a moment survives, and the relaxation keeps the starting symmetry unless such an order lowers it. All this is at 0 K, for perfectly ordered crystals, without zero-point energy, spin–orbit coupling, a Hubbard U or long-range dispersion forces."}, "values": {"volume_Å3_per_atom": 13.41, "density_g_per_cm3": 4.42, "formation_energy_eV_per_atom": -0.116, "band_gap_eV": 0.0, "magnetic_order": "none"}, "structure": {"cell": {"a": 4.656, "c": 6.427}, "sites": [["V", "3c", 0.5, 0, 0], ["Si", "6i", 0.1624, 0.3248, 0]], "relaxed_in": "BLYP", "starting_structure": "a measured one from the Crystallography Open Database", "before_relaxation": {"space_group": "P6_422", "cell": {"a": 4.573, "c": 6.374}, "sites": [["V", "3c", 0.5, 0, 0], ["Si", "6i", 0.1626, 0.3252, 0]]}}, "measured": ["Measured at an unlisted temperature: a = 4.573 Å and c = 6.374 Å (Materials Research Society Symposia Proceedings 646 N4.3.1, 2001; COD 1532198). The relaxed volume is 4.5% larger. In the measured cell, the relaxed fractional coordinates put every atom within 0.01 Å of its measured place."], "notes_on_the_results": {"notes": ["Relaxed VSi₂: space group P6_422, 9 atoms in the primitive cell, 13.41 Å³ per atom, 4.42 g/cm³", "Neighbours: V has 10 Si (4 at 2.54, 4 at 2.67 and 2 at 2.72 Å) and 4 V at 3.16 Å. Si has 5 Si (2 at 2.51, 1 at 2.62 and 2 at 2.72 Å) and 5 V (2 at 2.54, 2 at 2.67 and 1 at 2.72 Å).", "Formation energy: −0.116 eV per atom, from bcc V (space group Im-3m) and Si (space group Fd-3m).", "Magnetism: no moments. No lower state came from starting with parallel or opposed spins.", "Band gap (BLYP): none, so it is a metal. The density of states at the Fermi level, averaged over about 0.1 eV, is 0.68 per eV per atom."]}, "run_times": {"this_calculation": ["BLYP single point, 9 runs: from 3 s (9 atoms, 384 k-points, light settings) to 33 s (18 atoms, 192 k-points, spin-polarised, light settings) on 4 vCPUs (AMD EPYC), summing to 2.1 min.", "BLYP single point, 2 runs (18 atoms, 192 k-points, spin-polarised, light settings): 21 s each on 16 vCPUs (Intel Xeon).", "BLYP relaxation (9 atoms, 384 k-points, 5 steps): 18 s on 4 vCPUs (AMD EPYC).", "BLYP single point with band energies (9 atoms, 486 k-points, bands at 152 k-points): 11 s on 4 vCPUs (AMD EPYC).", "Together these used 21 vCPU-minutes."]}}